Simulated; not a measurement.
{"formula": "Cs2(O2)Cl", "space_group": "C2/m", "property": "refractive index and optical absorption", "method": {"name": "r²SCAN+rVV10 by independent particles, moved to HSE06's gap, without excitons, local fields, phonons or spin–orbit coupling", "program": "dft", "known_error": "We have no test on magnets, and in our tests on 54 other crystals with direct gaps over 1.2 eV, it missed the refractive index measured below the gap by 3% on average."}, "notes": ["The onsets share the error of HSE06's gap. We have no test on such magnets, and in our tests on 44 magnetic insulators of 3d metals HSE06 missed the measured gap by 0.7 eV on average.", "Coordinates of k are in the reciprocal axes of the conventional cell.", "The remaining notes are on the crystal's structure and ground state.", "Where the moments lie on non-metals, the gap in r²SCAN+rVV10 can be far narrower than a hybrid functional's.", "r²SCAN+rVV10 can choose the wrong magnetic order, or give one to a crystal that really has none."], "caution": "Some of these results are doubtful; see the notes after them.", "structure": {"cell": {"a": 9.331, "b": 5.739, "c": 5.533, "beta": 118.35}, "sites": [["Cs", "4i", 0.2643, 0, 0.7384], ["Cl", "2a", 0, 0, 0], ["O", "4i", 0.4345, 0, 0.3764]], "relaxed_in": "r²SCAN+rVV10", "starting_structure": "a calculated one from the Alexandria database"}, "values": {"refractive_index_at_long_wavelengths": 1.63, "electronic_permittivity": 2.67, "refractive_index_at_589_nm": 1.65, "refractive_index_at_589_nm_by_polarisation": {"along b": 1.62, "at 23° from a": 1.63, "at 51° from c": 1.71}, "birefringence_at_long_wavelengths": 0.086, "birefringence_at_589_nm": 0.09, "abbe_number": null, "onset_of_direct_absorption_at_1_per_μm_eV": 2.71, "onset_above_band_gap_eV": 0.19, "onset_of_direct_absorption_at_10_per_μm_eV": 5.42, "direct_absorption_at_589_nm_per_μm": 0, "efficiency_of_an_ideal_solar_cell_0.5_μm_thick_by_direct_absorption_percent": 2.0}, "ground_state": {"method": "r²SCAN+rVV10", "program": "dft", "energy_above_hull_meV_per_atom": 21, "magnetic_order": "ferromagnetic", "kind_of_order_is_decided_in_this_method": false}, "notes_on_the_results": {"notes": ["Every transition is moved up by 1.74 eV, which makes the least direct gap 2.68 eV, as in HSE06. The band gap in HSE06 is 2.52 eV, and without phonons nothing is absorbed between the two.", "The transition across r²SCAN+rVV10's least direct gap, at a point near k = (0.51, 0.39, 0.09), is forbidden or nearly so: its Kane energy 2|p|²/m is under 0.01 eV. No transition at that point up to 3.0 eV higher has a mean Kane energy of 1 eV.", "The polarisations' onsets lie close together: their spread, from where one reaches 1 per μm to where all do, is 0.04 eV.", "Up to 10 eV, the mean ε₂, smoothed by 0.1 eV, has peaks of 0.65 at 5.5 eV and 2.5 at 7.4 eV.", "The mean index rises by 0.0202 from 656 to 486 nm, for an Abbe number of 32.3, which doesn't count, since the crystal absorbs at or near those wavelengths.", "Sunlight (AM1.5G) offers 6.0 mA/cm² above the band gap of 2.52 eV, of which a film 500 nm thick on a mirror, with no reflection at its front, absorbs 1.0 by direct transitions. With only the radiative loss of a perfect absorber with that gap, a film's efficiency would be 2.0%. That is as uncertain as the absorption near the edge.", "The shift exceeds the gap that it corrects, so the strength of the absorption near the edge is uncertain. Where that absorption is strong, the index is uncertain too, even at long wavelengths. In a magnet one shift for all transitions is crude, and those within an ion's own shell, which colour many such crystals, are missing.", "The remaining notes are on the crystal's structure and ground state.", "Another structure of this formula, one from Alexandria in space group P4/mbm, lies 12 meV per atom below the crystal.", "The magnetic order is undecided, since the lowest states are too close to rank with confidence.", "The gap depends on the order: in r²SCAN+rVV10 and on the same k-points, another state, with opposed spins and no net moment, has a gap that is 0.12 eV wider."]}, "run_times": {"this_property": ["HSE06 single point with band energies (5 atoms, 48 k-points, bands at 5 k-points, spin-polarised): 18 s on 16 vCPUs (Intel Xeon).", "r²SCAN+rVV10 single point with independent-particle optics (5 atoms, 336 k-points, 44 bands, k·p interpolation between the k-points, spin-polarised): 33 s on 16 vCPUs (Intel Xeon).", "r²SCAN+rVV10 single point with independent-particle optics (5 atoms, 336 k-points, 1 k-point for the optics, 9 empty bands, spin-polarised): 14 s on 16 vCPUs (Intel Xeon).", "Together these used 17 vCPU-minutes."]}}